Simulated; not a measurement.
{"formula": "BaLaMgSbO6", "space_group": "F-43m", "property": "band gap under pressure", "method": {"name": "r²SCAN, from cells of slightly less and more volume with the shape and atoms relaxed, at 0 K", "program": "dft", "known_error": "In our tests of r²SCAN on nine mostly stiff crystals without moments, the gap's dE/d ln V was on average 1.0 eV from the measured one and its dE/dP 7 meV per GPa, though a soft crystal's error per GPa can be many times that."}, "notes": ["The slopes leave out spin–orbit coupling, which can change them.", "The remaining notes are on the crystal's structure and ground state.", "The gap in r²SCAN is typically 20 to 30% too narrow, by our tests."], "caution": "Some of these results are doubtful; see the notes after them.", "values": {"gap_slope_with_pressure_meV_per_GPa": 37.8, "gap_slope_with_log_volume_eV": -5.66, "least_direct_gap_slope_with_log_volume_eV": -6.49, "hydrostatic_bulk_modulus_GPa": 150}, "structure": {"cell": {"a": 8.038}, "sites": [["Ba", "4a", 0, 0, 0], ["La", "4b", 0.5, 0.5, 0.5], ["Mg", "4c", 0.25, 0.25, 0.25], ["Sb", "4d", 0.75, 0.75, 0.75], ["O", "24g", 0.5048, 0.25, 0.25]], "relaxed_in": "r²SCAN", "starting_structure": "a calculated one from the Alexandria database"}, "ground_state": {"method": "r²SCAN", "program": "dft", "energy_above_hull_meV_per_atom": 50, "band_gap_eV": 3.94, "band_gap_with_spin_orbit_eV": 3.85, "magnetic_order": "none"}, "notes_on_the_results": {"notes": ["With 2% less and more volume (steps of 0.02 in ln V), and the shape and atoms relaxed, the pressure changes by +3.13 and −2.86 GPa, which is a bulk modulus of 150 GPa.", "The r²SCAN gap changes by +113 meV when squeezed and by −113 meV when stretched, so dE/d ln V is −5.66 eV and dE/dP is 37.8 meV per GPa.", "The least direct gap changes by +127 meV when squeezed and by −133 meV when stretched, so its dE/d ln V is −6.49 eV and its dE/dP is 43.4 meV per GPa.", "Its elastic constants didn't settle whether the structure is mechanically stable, and these results are for it with its symmetry kept.", "The remaining notes are on the crystal's structure and ground state.", "The crystal lies 50 meV per atom above another structure of this formula, one from our own calculations in space group P2_1/m."]}, "run_times": {"this_property": ["r²SCAN relaxation in a fixed cell, 3 runs (10 atoms, 7×7×7 k-mesh): from 8 s (1 step) to 13 s (3 steps) on 4 vCPUs (AMD EPYC), summing to 34 s.", "r²SCAN single point with band energies, 3 runs (10 atoms, 4×4×4 k-mesh, bands at 23 k-points): 6 to 7 s each on 4 vCPUs (AMD EPYC), summing to 19 s.", "Together these used 3.5 vCPU-minutes."]}}